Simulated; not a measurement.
{"formula": "Sr2CaUN4", "space_group": "P2/m", "property": "electric field gradients and quadrupole couplings", "method": {"name": "r²SCAN", "program": "dft", "known_error": "In our tests on 74 crystals, 83 quadrupole couplings of various elements lay typically 10% from the measured ones, and within 25% four times in five, though small ones can be far off."}, "notes": ["The gradients are for atoms at rest. Vzz is the tensor's principal value of largest size. A coupling is the size of eQVzz/h, for the isotope's tabulated quadrupole moment Q (Stone, IAEA, INDC(NDS)-0833, 2021). A site's number counts its element's sites in the structure's order. The gradients are calculated with harder PAW data than usual, which can change the gradients at elements other than U by about a tenth.", "Spin–orbit coupling is left out, which can move the gradients at and beside U. In our tests it moved some heavy elements' by next to nothing, and Bi's in Bi₂Se₃ by over half.", "The remaining notes are on the crystal's structure and ground state.", "In our tests against measurement, r²SCAN bound U₂N₃ too strongly, by 0.12 to 0.15 eV per atom, though it had UN's formation energy right.", "The gap in r²SCAN is typically 20 to 30% too narrow, by our tests.", "With spin–orbit coupling a gap in r²SCAN is usually too narrow, so it needn't be nearer the real one than the gap without."], "caution": "Some of these results are doubtful; see the notes after them.", "values": {"sites": {"Sr1": {"Vzz_1e21_V_per_m2": -7.98, "asymmetry": 0.99, "isotope": "87Sr", "quadrupole_coupling_size_MHz": 58.8, "highest_NQR_line_MHz": 8.97}, "Sr2": {"Vzz_1e21_V_per_m2": -12.0, "asymmetry": 0.48, "isotope": "87Sr", "quadrupole_coupling_size_MHz": 88.2, "highest_NQR_line_MHz": 14.4}, "Ca": {"Vzz_1e21_V_per_m2": -4.01, "asymmetry": 0.54, "isotope": "43Ca", "quadrupole_coupling_size_MHz": 3.96, "highest_NQR_line_MHz": 0.823}, "U": {"Vzz_1e21_V_per_m2": -37.6, "asymmetry": 0.4, "Vzz_axis": "along b"}, "N1": {"Vzz_1e21_V_per_m2": -0.66, "asymmetry": 0.33, "isotope": "14N", "quadrupole_coupling_size_MHz": 0.326, "highest_NQR_line_MHz": 0.271}, "N2": {"Vzz_1e21_V_per_m2": -1.86, "asymmetry": 0.52, "isotope": "14N", "quadrupole_coupling_size_MHz": 0.917, "highest_NQR_line_MHz": 0.806}}}, "structure": {"cell": {"a": 6.061, "b": 3.627, "c": 6.25, "beta": 108.7}, "sites": [["Sr", "1a", 0, 0, 0], ["Sr", "1e", 0.5, 0.5, 0], ["Ca", "1f", 0, 0.5, 0.5], ["U", "1g", 0.5, 0, 0.5], ["N", "2m", 0.288, 0, 0.699], ["N", "2n", 0.2802, 0.5, 0.29]], "relaxed_in": "r²SCAN", "starting_structure": "a calculated one from the Alexandria database"}, "ground_state": {"method": "r²SCAN", "program": "dft", "energy_above_hull_meV_per_atom": 24, "magnetic_order": "none"}, "notes_on_the_results": {"notes": ["Where the asymmetry is near 1, Vzz's sign and axis say little."]}, "run_times": {"this_property": ["r²SCAN single point with electric field gradients (8 atoms, 288 k-points, 800 eV cutoff): 67 s on 4 vCPUs (Intel Xeon)."]}}